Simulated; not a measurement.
{"subject": "A step of wet etching: the Ge–H bond of GeH₂(SiH₃)–H, attacked in water by OH⁻, with 3 further water molecules", "context": "The cluster is a free molecule that stands for one site of SiGe, with no lattice to hold it. The etchant is met in TMAH, KOH and ammonia baths. Clusters and etchants are crossed systematically, so this needn't be a workable etch, and one step's rate isn't a film's etch rate.", "cluster_smiles": "[SiH3][GeH2:1][H:2]", "etchant_smiles": "[OH-:3]", "numbered_atoms": "1 is the centre, 2 leaves it, and 3 or an atom like it attacks. Protons on N, O, S and halogens are free to move, so the names are of the starting forms.", "total_charge": -1, "method": {"search": "A learned potential (OrbMol-v2), with a correction for the solvent that we fitted to DFT, searched at random for the complexes, intermediates and saddles, with protons passing directly or by way of the other molecules. It kept only paths on which the named etchant breaks the named bond, though a water may bind the centre too, and which leave the cluster's other bonds whole. So an attack by another of the molecules, on another bond or on a capping group may be faster. Most of that search ran on a quicker network that we taught to copy the potential, which then refined the lowest. All structures are closed shells, so no path by way of radicals, or of the solid's own electrons and holes, was searched.", "structures_and_vibrations": "B3LYP-D4 in PySCF, in a C-PCM continuum of water with SMD's radii (but at least 2 Å for metals), then converged the lowest candidates, followed each saddle downhill to both its ends by relaxations in short steps, and gave the vibrations, by differences of its forces. Its basis is def2-SVP on H to F, and def2-TZVP on heavier atoms without the main groups' f functions, with diffuse functions on N, chalcogens and halogens. Every structure, vibration and energy here is from DFT or beyond. ", "energies": "Final energies are single points by PySCF, in the def2-TZVPD basis with density fitting, in SMD's continuum of water at 25 °C, with SMD18's radii for Br and I and at least 2 Å for each metal. Elements past Kr have def2's scalar-relativistic core potentials, and there is no other relativity, no spin–orbit coupling and no counterpoise correction. The second continuum is C-PCM, with 1.2 times the van der Waals radii (1.32 Å for H, and at least 2.4 Å for metals) and no surface tensions. The values in a vacuum are on the same structures. There most ions with two or more negative charges don't bind their last electrons, which only the basis holds in. CCSD(T) is a composite estimate of its basis limit in a vacuum, with ωB97M-V's solvation energy added: Hartree–Fock in quadruple zeta, MP2's correlation extrapolated from triple and quadruple zeta (both by PySCF), and Psi4's DLPNO-CCSD(T) less its local MP2 in triple zeta, with its normal cut-offs, but for a tight one on pairs and looser ones on triples. The bases are jun-cc-pV(n+d)Z for H, B to F and Al to Cl, cc-pwCVnZ for the d block, and aug-cc-pwCVnZ less its highest diffuse shell for the heavier p block, with core potentials from Cu on. The d block's outer cores and the heavier p block's d shells are correlated, and other cores are frozen. On 14 small reactions of ours, the local approximation was 0.014 eV (0.6% of their mean size) from canonical CCSD(T) on average, and at most 0.04 eV (3%), and bound every complex a little too weakly.", "charges_and_bond_orders": "Charges, Wiberg's bond orders (both in intrinsic atomic orbitals) and frontier levels are ωB97M-V's in SMD. Atoms are numbered by their lines in that point's own structure, and angles are in degrees.", "free_energies": "A free energy adds to each method's energy the zero-point and thermal terms of a rigid rotor and harmonic oscillator, with Grimme's free-rotor entropy for soft modes, at 1 mol/L. Each state is the lowest arrangement that was found for it, with no symmetry number or entropy of conformers, so values are for one bond. Changes of conformer and of hydrogen bonds, the moves of protons away from an intermediate's centre or within the reactants' and products' complexes, and a metal's uptake of water are all taken to be fast.", "barriers_and_rates": "The barrier is the largest rise in free energy along the path, from the separate reactants, their complex, or any intermediate that is reached before that rise's top. B3LYP-D4, with estimated thermal terms, judges which minima off the path are so reached. But where such a minimum seemed deep enough to raise the barrier, and its way in lay within about 30 kJ/mol of that top, ωB97M-V at 25 °C settles it for all methods. Every method's barrier is along the path that is lowest by ωB97M-V, which needn't be its own lowest. Rates are Eyring's, with no tunnelling or recrossing. The continuum is that of pure water at 25 °C at every temperature, which is a rough stand-in for a hot or concentrated bath, and its own entropy is counted in the energy. Bringing molecules together costs a gas's entropy here, so a barrier from the separate reactants probably grows too fast with temperature, by roughly 15 kJ/mol in 100 K, and these rates give no reliable activation energy."}, "known_errors": "These calculations missed their check against measurements, in every method. On 31 measured rates of molecules in water, ωB97M-V's barriers are 13 kJ/mol (17%) off on average, which is over a hundredfold in rate. It orders 49 of 53 clearly different pairs of molecules' rates rightly, but its differences are about as far off as the measured ones are large. Against 19 etch rates of Si, Ge and their compounds, each taken as one site's barrier, it's 27 kJ/mol (30%) off, and orders only 16 of 21 clear pairs rightly, so it doesn't predict selectivities. Its 22 activation energies are 30 kJ/mol (51%) too low on average. No molecule tested an oxidation, fluoride's attack on Si, or any bond of Si or Ge but Si–O, and nothing tested HfO₂, ZrO₂, a low-k film or any III–V compound but AlN. For bonds of Ge, ωB97M-V rightly makes SiGe slower than Si in TMAH, but with a barrier 40 kJ/mol (46%) too high. That of Ge in H₂O₂ is 57 (83%) too high, which wrongly makes it slower than Si there, though it really etches far faster. Water's own path also runs in such a bath, so a barrier above water's doesn't mean that this etchant slows the step. In our own tests, three new searches in place of the one, with an earlier and less thorough way of following them up, moved 102 barriers by 4 kJ/mol (6%) on average, 13 of them by over 10, and by at most 26. Converging and vibrating the structures again in a triple-zeta basis on every atom moved 21 smaller cases' barriers by 1.2 kJ/mol (1.4%) on average, and by at most 4. The forces leave out the grid's response. Adding it, on a finer grid, moved 34 structures' free energies by 0.3 kJ/mol on average (0.4% of a typical barrier), and by at most 3.", "separate_reactants": {"about": "The zero of every level is the cluster alone at 1 mol/L, and the etchant together with its waters at 1 mol/L, each in the continuum.", "cluster": {"centre": "Ge2", "centre's_charge": 0.23, "centre's_neighbours": [{"atoms": "Ge2–H6", "group": "H, which leaves", "length_ang": 1.542, "bond_order": 0.97, "charge": -0.09}, {"atoms": "Ge2–Si1", "group": "SiH₃", "length_ang": 2.39, "bond_order": 1.01, "charge": 0.43, "angle_from_the_leaving_atom": 111}, {"atoms": "Ge2–H7", "group": "H", "length_ang": 1.542, "bond_order": 0.97, "charge": -0.09, "angle_from_the_leaving_atom": 108}, {"atoms": "Ge2–H8", "group": "H", "length_ang": 1.542, "bond_order": 0.97, "charge": -0.09, "angle_from_the_leaving_atom": 108}], "highest_filled_eV": -10.049, "lowest_empty_eV": 1.314}, "etchant_with_its_waters": {"molecules": "OH⁻ + 3 H₂O", "highest_filled_eV": -9.85}}, "mechanism": "direct: no adduct of the new group was found to lie on the path", "lowest_path_found": [{"point": "the reactants' complex", "molecules": "GeSiH₆ + OH⁻ + 3 H₂O", "free_energy_at_25_C_kJ_per_mol": {"ωB97M-V": 29.2, "PBE0-D3(BJ)": 28.6, "r²SCAN-D4": 28.8, "LC-ωPBE-D3(BJ)": 29.5, "CCSD(T)": 30.2, "ωB97M-V in C-PCM": 38.3}, "energy_without_thermal_terms_by_ωB97M-V_kJ_per_mol": -17.8, "centre": "Ge2", "centre's_charge": 0.22, "centre's_neighbours": [{"atoms": "Ge2–H3", "group": "H, which leaves", "length_ang": 1.543, "bond_order": 0.97, "charge": -0.08}, {"atoms": "Ge2–Si1", "group": "SiH₃", "length_ang": 2.388, "bond_order": 1.01, "charge": 0.42, "angle_from_the_leaving_atom": 111}, {"atoms": "Ge2–H11", "group": "H", "length_ang": 1.543, "bond_order": 0.97, "charge": -0.08, "angle_from_the_leaving_atom": 108}, {"atoms": "Ge2–H12", "group": "H", "length_ang": 1.543, "bond_order": 0.96, "charge": -0.09, "angle_from_the_leaving_atom": 108}], "imaginary_modes_counted_as_real_per_cm": ["8i"]}, {"point": "held point 1", "what": "No lower saddle was found for this part, in which Ge2–O4 forms and Ge2–H3 breaks. In its place this is the structure relaxed with Ge2–H3 held apart, from which DFT falls to the bonded side when it's let go.", "force_left_on_that_bond_eV_per_ang": 0.1, "free_energy_at_25_C_kJ_per_mol": {"ωB97M-V": 119.4, "PBE0-D3(BJ)": 121.8, "r²SCAN-D4": 119.2, "LC-ωPBE-D3(BJ)": 127.3, "CCSD(T)": 132.9, "ωB97M-V in C-PCM": 121.9}, "energy_without_thermal_terms_by_ωB97M-V_kJ_per_mol": 69.9, "centre": "Ge2", "centre's_charge": 0.63, "centre's_neighbours": [{"atoms": "Ge2–H3", "group": "H, which leaves", "length_ang": 3.107, "bond_order": 0.07, "charge": -0.6}, {"atoms": "Ge2–Si1", "group": "SiH₃", "length_ang": 2.396, "bond_order": 0.97, "charge": 0.4, "angle_from_the_leaving_atom": 72}, {"atoms": "Ge2–O4", "group": "OH", "length_ang": 1.85, "bond_order": 0.7, "charge": -0.91, "hydrogen_bonds_accepted": 0, "angle_from_the_leaving_atom": 175}, {"atoms": "Ge2–H11", "group": "H", "length_ang": 1.543, "bond_order": 0.93, "charge": -0.11, "angle_from_the_leaving_atom": 78}, {"atoms": "Ge2–H12", "group": "H", "length_ang": 1.537, "bond_order": 0.95, "charge": -0.09, "angle_from_the_leaving_atom": 75}]}, {"point": "intermediate 1", "what": "an intermediate with the bond broken and a new group on the centre", "molecules": "GeSiH₆O + H⁻ + 3 H₂O", "free_energy_at_25_C_kJ_per_mol": {"ωB97M-V": 115.3, "PBE0-D3(BJ)": 112.5, "r²SCAN-D4": 109.1, "LC-ωPBE-D3(BJ)": 121.6, "CCSD(T)": 124.5, "ωB97M-V in C-PCM": 118.0}, "energy_without_thermal_terms_by_ωB97M-V_kJ_per_mol": 59.9, "centre": "Ge2", "centre's_charge": 0.64, "centre's_neighbours": [{"atoms": "Ge2–H3", "group": "H, which leaves", "length_ang": 3.5, "bond_order": 0, "charge": -0.55}, {"atoms": "Ge2–Si1", "group": "SiH₃", "length_ang": 2.396, "bond_order": 0.97, "charge": 0.4, "angle_from_the_leaving_atom": 84}, {"atoms": "Ge2–O7", "group": "OH", "length_ang": 1.829, "bond_order": 0.74, "charge": -0.88, "hydrogen_bonds_accepted": 1, "angle_from_the_leaving_atom": 41}, {"atoms": "Ge2–H11", "group": "H", "length_ang": 1.54, "bond_order": 0.95, "charge": -0.09, "angle_from_the_leaving_atom": 145}, {"atoms": "Ge2–H12", "group": "H", "length_ang": 1.546, "bond_order": 0.93, "charge": -0.11, "angle_from_the_leaving_atom": 90}]}, {"point": "saddle 1", "what": "Between the two ends of its descents, H13 moves from O4 to H3.", "unstable_mode_per_cm": "1281i", "that_mode_mostly_changes": ["H3–H13", "O4–H13"], "free_energy_at_25_C_kJ_per_mol": {"ωB97M-V": 120.5, "PBE0-D3(BJ)": 114.2, "r²SCAN-D4": 105.5, "LC-ωPBE-D3(BJ)": 126.4, "CCSD(T)": 128.4, "ωB97M-V in C-PCM": 116.1}, "energy_without_thermal_terms_by_ωB97M-V_kJ_per_mol": 71.7, "centre": "Ge2", "centre's_charge": 0.64, "centre's_neighbours": [{"atoms": "Ge2–H3", "group": "H₂, which leaves", "length_ang": 3.344, "bond_order": 0, "charge": -0.46}, {"atoms": "Ge2–Si1", "group": "SiH₃", "length_ang": 2.399, "bond_order": 0.97, "charge": 0.39, "angle_from_the_leaving_atom": 72}, {"atoms": "Ge2–O4", "group": "OH", "length_ang": 1.803, "bond_order": 0.81, "charge": -0.93, "hydrogen_bonds_accepted": 1, "angle_from_the_leaving_atom": 39}, {"atoms": "Ge2–H11", "group": "H", "length_ang": 1.548, "bond_order": 0.93, "charge": -0.12, "angle_from_the_leaving_atom": 131}, {"atoms": "Ge2–H12", "group": "H", "length_ang": 1.549, "bond_order": 0.92, "charge": -0.12, "angle_from_the_leaving_atom": 116}], "other_changing_bonds": [{"atoms": "H3–H13", "length_ang": 1.065, "bond_order": 0.46}, {"atoms": "O4–H13", "length_ang": 1.188, "bond_order": 0.44}]}, {"point": "the products' complex", "molecules": "GeSiH₅O⁻ + H₂ + 3 H₂O", "free_energy_at_25_C_kJ_per_mol": {"ωB97M-V": 22.6, "PBE0-D3(BJ)": 26.6, "r²SCAN-D4": 15.4, "LC-ωPBE-D3(BJ)": 26.0, "CCSD(T)": 21.7, "ωB97M-V in C-PCM": 20.6}, "energy_without_thermal_terms_by_ωB97M-V_kJ_per_mol": -5.4, "centre": "Ge2", "centre's_charge": 0.64, "centre's_neighbours": [{"atoms": "Ge2–H3", "group": "H₂, which leaves", "length_ang": 3.298, "bond_order": 0, "charge": -0.01}, {"atoms": "Ge2–Si1", "group": "SiH₃", "length_ang": 2.402, "bond_order": 0.96, "charge": 0.37}, {"atoms": "Ge2–O4", "group": "O", "length_ang": 1.779, "bond_order": 0.88, "charge": -0.97, "hydrogen_bonds_accepted": 3}, {"atoms": "Ge2–H11", "group": "H", "length_ang": 1.554, "bond_order": 0.91, "charge": -0.13}, {"atoms": "Ge2–H12", "group": "H", "length_ang": 1.556, "bond_order": 0.92, "charge": -0.13}]}], "barrier": {"at_25_C_kJ_per_mol": {"ωB97M-V": 120.5, "PBE0-D3(BJ)": 121.8, "r²SCAN-D4": 119.2, "LC-ωPBE-D3(BJ)": 127.3, "CCSD(T)": 132.9, "ωB97M-V in C-PCM": 121.9}, "range_over_the_methods_kJ_per_mol": 13.7, "that_range_as_percent_of_ωB97M-V's_barrier": 11, "by_ωB97M-V_it_runs": "from the separate reactants to saddle 1", "its_parts_by_ωB97M-V_kJ_per_mol": {"energy_in_a_vacuum": 36.9, "the_continuum": 34.8, "zero_point_energy": -2.1, "thermal_enthalpy": -2.1, "minus_T_times_entropy": 53.0}, "the_same_rise_by_the_structures'_B3LYP-D4_kJ_per_mol": 125.8}, "rates": [{"celsius": 25, "barrier_by_ωB97M-V_kJ_per_mol": 120.5, "log10_of_the_rate_per_second_with_1_mol_per_L_of_etchant": {"ωB97M-V": -8.3, "PBE0-D3(BJ)": -8.5, "r²SCAN-D4": -8.1, "LC-ωPBE-D3(BJ)": -9.5, "CCSD(T)": -10.5, "ωB97M-V in C-PCM": -8.6}, "log10_of_the_dilute_rate_constant_from_the_separate_reactants_by_ωB97M-V_L_per_mol_s": -8.3}, {"celsius": 80, "barrier_by_ωB97M-V_kJ_per_mol": 130.1, "log10_of_the_rate_per_second_with_1_mol_per_L_of_etchant": {"ωB97M-V": -6.4, "PBE0-D3(BJ)": -6.5, "r²SCAN-D4": -6.1, "LC-ωPBE-D3(BJ)": -7.3, "CCSD(T)": -8.1, "ωB97M-V in C-PCM": -6.5}}], "another_path": {"mechanism": "direct: no adduct of the new group was found to lie on the path", "points": ["the reactants' complex", {"point": "saddle 2", "what": "Between the two ends of its descents, Ge2–O6 forms, Ge2–H3 breaks, H15 moves from O5 to O7 and H18 moves from O7 to H3.", "unstable_mode_per_cm": "912i", "that_mode_mostly_changes": ["O7–H18", "H3–H18"], "free_energy_at_25_C_kJ_per_mol": {"ωB97M-V": 132.8, "PBE0-D3(BJ)": 130.0, "r²SCAN-D4": 120.0, "LC-ωPBE-D3(BJ)": 138.9, "CCSD(T)": 147.6, "ωB97M-V in C-PCM": 131.8}, "energy_without_thermal_terms_by_ωB97M-V_kJ_per_mol": 80.2, "centre": "Ge2", "centre's_charge": 0.57, "centre's_neighbours": [{"atoms": "Ge2–H3", "group": "H₂, which leaves", "length_ang": 2.272, "bond_order": 0.17, "charge": -0.33}, {"atoms": "Ge2–Si1", "group": "SiH₃", "length_ang": 2.382, "bond_order": 0.98, "charge": 0.41, "angle_from_the_leaving_atom": 75}, {"atoms": "Ge2–O6", "group": "OH", "length_ang": 1.904, "bond_order": 0.59, "charge": -0.9, "hydrogen_bonds_accepted": 1, "angle_from_the_leaving_atom": 173}, {"atoms": "Ge2–H11", "group": "H", "length_ang": 1.542, "bond_order": 0.93, "charge": -0.1, "angle_from_the_leaving_atom": 83}, {"atoms": "Ge2–H12", "group": "H", "length_ang": 1.531, "bond_order": 0.94, "charge": -0.1, "angle_from_the_leaving_atom": 80}], "other_changing_bonds": [{"atoms": "H3–H18", "length_ang": 0.99, "bond_order": 0.52}, {"atoms": "O7–H18", "length_ang": 1.284, "bond_order": 0.37}]}, "the products' complex"], "barrier_at_25_C_kJ_per_mol": {"ωB97M-V": 132.8, "PBE0-D3(BJ)": 130.0, "r²SCAN-D4": 120.0, "LC-ωPBE-D3(BJ)": 138.9, "CCSD(T)": 147.6, "ωB97M-V in C-PCM": 131.8}}, "net_reaction": {"about": "That bond's reaction with the neutral reagent, between separate molecules in the continuum with no explicit water, each at 1 mol/L but for water, which is pure. Against eight measured equilibria, ωB97M-V's net reactions are 28 kJ/mol (109%) too favourable for the four in which HF replaces a borate's OH, and 6 (47%) off on average for the rest.", "smiles": "O + [SiH3][GeH3] >> [H][H] + [OH][GeH2][SiH3]", "free_energy_at_25_C_kJ_per_mol": {"ωB97M-V": 6.1, "PBE0-D3(BJ)": 12.2, "r²SCAN-D4": 2.9, "LC-ωPBE-D3(BJ)": 10.1, "CCSD(T)": 9.8, "ωB97M-V in C-PCM": 3.0}, "energy_without_thermal_terms_by_ωB97M-V_kJ_per_mol": 19.5}, "starts_in_the_search": 8461, "series": ["Ge–H, with H or SiH₃ on the centre, in which what changes is the number of SiH₃ groups on the centre", "Ge(SiH₃)–H, with H or OH on the centre, in which what changes is the number of OH groups on the centre", "Ge(SiH₃)–H, with H or F on the centre, in which what changes is the number of F groups on the centre", "GeH₂(SiH₃)–H with each etchant"], "structures_ang": {"the separate cluster": ["Si -0.064 -1.006 -0.659", "Ge 0.063 0.990 0.649", "H -1.444 -1.201 -1.174", "H 0.865 -0.924 -1.816", "H 0.305 -2.189 0.162", "H -0.323 2.220 -0.197", "H 1.495 1.201 1.182", "H -0.896 0.911 1.854"], "the reactants' complex": ["Si -1.385 1.401 -0.580", "Ge -0.956 1.746 1.744", "H -0.473 3.189 1.997", "O 2.521 0.573 0.171", "O -0.376 -2.154 1.176", "O 0.075 -1.460 -2.956", "O 1.362 -1.602 -0.694", "H -0.161 1.647 -1.382", "H -2.442 2.345 -1.030", "H -1.857 0.016 -0.829", "H -2.238 1.516 2.571", "H 0.128 0.783 2.271", "H 2.074 -0.280 -0.160", "H -0.341 -1.397 1.778", "H 0.310 -1.940 0.455", "H 2.023 0.818 0.964", "H 0.576 -1.525 -2.071", "H 2.014 -2.317 -0.721", "H -0.854 -1.358 -2.705"], "held point 1": ["Si -0.922 0.064 1.592", "Ge 0.460 -1.881 1.363", "H -0.502 -1.049 -1.471", "O 0.910 -2.479 3.055", "O 0.252 2.734 -1.705", "O 1.517 0.314 -1.705", "O -1.942 0.912 -2.201", "H -1.012 0.400 3.041", "H -2.294 -0.192 1.091", "H -0.339 1.228 0.882", "H 1.795 -1.627 0.632", "H -0.247 -3.125 0.802", "H 1.359 -1.789 3.567", "H 0.786 1.900 -1.652", "H 0.144 3.013 -0.783", "H 0.692 -0.283 -1.594", "H 2.061 0.106 -0.930", "H -1.306 1.645 -2.069", "H -1.412 0.109 -1.917"], "intermediate 1": ["Si -2.202 -0.195 -0.078", "Ge -0.726 1.329 1.036", "H 1.604 0.183 -1.310", "O 0.966 -1.907 1.892", "O 1.034 -2.291 -0.951", "O 0.430 2.004 -2.558", "O 0.976 0.660 1.007", "H -3.601 0.293 0.052", "H -1.861 -0.297 -1.518", "H -2.105 -1.539 0.545", "H -1.026 1.473 2.540", "H -0.692 2.725 0.372", "H 1.817 -2.101 2.312", "H 1.257 -1.338 -1.141", "H 1.005 -2.314 0.029", "H -0.048 2.499 -1.876", "H 0.897 1.273 -2.045", "H 1.010 -0.944 1.649", "H 1.263 0.487 0.042"], "saddle 1": ["Si 0.530 -1.948 -1.932", "Ge 1.385 -1.223 0.189", "H 0.259 1.479 -1.427", "O 1.455 0.578 0.256", "O -2.081 0.735 2.008", "O -2.115 0.925 -0.792", "O 0.545 1.534 2.540", "H 1.290 -1.332 -3.051", "H -0.909 -1.612 -2.089", "H 0.672 -3.426 -2.033", "H 2.823 -1.753 0.412", "H 0.498 -1.723 1.356", "H 0.822 1.055 -0.628", "H -1.174 1.038 2.239", "H -2.107 0.783 1.026", "H -1.173 1.135 -1.053", "H -2.286 0.059 -1.195", "H 0.921 1.199 1.668", "H 0.645 2.497 2.505"], "the products' complex": ["Si 1.596 -1.526 1.541", "Ge -0.203 0.063 1.442", "H -1.216 -1.985 -0.937", "O -0.333 0.755 -0.192", "O -2.707 0.792 -1.270", "O 1.200 -0.374 -1.972", "O 0.437 3.238 -0.437", "H 1.358 -2.674 0.626", "H 1.748 -2.064 2.922", "H 2.884 -0.887 1.157", "H -1.546 -0.616 1.831", "H 0.051 1.205 2.468", "H -1.791 0.785 -0.832", "H -3.010 1.707 -1.190", "H -1.470 -2.693 -1.053", "H 0.595 0.049 -1.276", "H 0.844 -1.265 -2.095", "H 0.158 2.269 -0.324", "H 1.404 3.220 -0.410"], "saddle 2": ["Si -0.746 -1.573 0.818", "Ge 1.313 -0.375 0.792", "H 1.291 -1.567 -1.142", "O -0.866 2.384 1.291", "O -1.099 1.673 -1.434", "O 1.210 0.780 2.302", "O 0.342 -0.181 -2.673", "H -0.465 -3.032 0.780", "H -1.599 -1.217 -0.341", "H -1.513 -1.288 2.064", "H 2.567 -1.223 1.081", "H 1.558 0.746 -0.221", "H -0.888 2.085 0.354", "H -2.027 1.426 -1.561", "H -0.574 0.945 -1.898", "H 0.973 0.299 3.109", "H -0.147 1.860 1.712", "H 0.876 -0.977 -1.820", "H -0.206 -0.769 -3.215"]}, "run_times": ["search by a learned potential (OrbMol-v2) plus a model of solvation, 2 runs (11 to 19 atoms): 298 to 897 s each on 16 vCPUs (AMD EPYC).", "convergence of saddles, with the descents to their ends, by B3LYP-D4 in C-PCM water, in PySCF, 6 runs (19 atoms): 499 to 1,324 s each on 4 vCPUs (AMD EPYC, Intel Xeon).", "relaxation of the lowest candidates by B3LYP-D4 in C-PCM water, in PySCF, 8 runs (2 to 19 atoms): 12 to 498 s each on 4 vCPUs (AMD EPYC, Intel Xeon).", "vibrations by B3LYP-D4 in C-PCM water, in PySCF, 6 runs (19 atoms): 227 to 353 s each on 16 vCPUs (AMD EPYC, Intel Xeon).", "search by a learned potential (OrbMol-v2) plus a model of solvation, 4 runs (2 to 9 atoms): 10 to 30 s each on 4 vCPUs (AMD EPYC).", "vibrations by B3LYP-D4 in C-PCM water, in PySCF, 5 runs (2 to 11 atoms): 4 to 107 s each on 4 vCPUs (AMD EPYC).", "def2-TZVPD single points in PySCF, in four functionals in SMD water, and in ωB97M-V also in C-PCM and a vacuum, 11 runs (2 to 19 atoms): 5 to 314 s each on 4 vCPUs (AMD EPYC, Intel Xeon)."]}